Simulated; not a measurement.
{"material": "amorphous SiO₂/largely crystalline HfO₂ with an oxide layer of Mg", "family": "dipole layers between amorphous silica and largely crystalline hafnia", "design": {"dopant": "Mg", "codopant": null, "share": 50}, "added_cations_1e14_per_cm2": {"Mg": 7.26}, "method": "Learned potentials made this structure. NEP89 quenched the two films, and PET-MAD relaxed them, and then, with every mass set to 25 u, melted the middle of the stack at 5000 K, held it at 3200 K for 4.5 ps, cooled it to 1400 K in 9 ps and then to 100 K, and relaxed it. r²SCAN at 500 eV (PAW, Γ point, dipole correction) then relaxed it for up to 12 steps, towards 0.12 eV/Å. Atoms tagged 0 stayed where the potentials put them, and those tagged 2 moved as one body. A threshold shift is the vacuum step of a blank, which is the same stack with a layer of HfO₂, less this stack's.", "check_against_measurements": "This method missed its check: for six elements, differences between mean shifts were 0.32 V off, where 0.25 was allowed and predicting no change gives 0.44. That supports a large change's direction, and not its size. The other quantities are unchecked.", "limits": "There is no silicon channel, gate metal or fixed charge, and the layer was put at the interface by hand. The potentials have no explicit long-range electrostatics. PET-MAD's energies favour large dipoles more than r²SCAN's do, so it probably exaggerates differences between layers. The slab's free faces can set its gap.", "note": "This is one small glass. Its step scatters by about 0.8 V from glass to glass, so only the mean of many is a prediction. A state's shares are as the DFT code divides it among the atoms, and another division would give other shares.", "caution": "Some of these results are doubtful; see the notes after them.", "zero_of_the_shifts": "The blank only adds HfO₂ to HfO₂, which should shift nothing, yet its vacuum step lies 0.26 ± 0.05 V from that of the stack with no layer, for an unknown cause. So the zero of these shifts is unsure by about that much, and those from the blank were mostly more negative than the measured ones.", "threshold_shift_of_all_cells_V": {"mean": -0.404, "standard_error": 0.085, "cells": 128, "mean_from_the_stack_with_no_layer": -0.139}, "r2SCAN": {"vacuum_step_hafnia_less_silica_eV": -1.346, "slab_gap_eV": 4.401, "highest_filled_state_shares": {"O": 0.94, "Si": 0.04, "Hf": 0.0, "Mg": 0.01}, "lowest_empty_state_shares": {"O": 0.39, "Si": 0.0, "Hf": 0.6, "Mg": 0.01}, "threshold_shift_V": -0.069, "largest_force_left_eV_per_angstrom": 0.072, "dopants": {"Mg": {"effective_coordination_number": 4.57, "oxygen_bond_angstrom": 2.034, "share_of_its_oxygens_on_Si": 0.26, "share_of_its_oxygens_on_Hf": 0.81}}, "Si_O_Si_bridges": 42, "oxygens_on_one_Si": 12, "O_O_bonds": 0}, "structure_from_the_learned_potentials": {"cell_angstrom": [10.5, 10.5, 28.0], "elements": "O O O O O Si Si O Si Si Si O Si Si O O O Si O Si Si O O Si Si Si O O O O O Si O O O O O O O O Si O O O Si O O O O O O O O Si O O O Si Si O Si Si Si O Si O Si O O O O O Hf O O O Hf O Hf O O O O O O O Hf O O O Hf Hf O O O O Hf O O O O O O Hf Hf O Hf O Hf O O Hf O O Hf Hf O O Hf O Hf O Hf O Hf O Hf O O Hf O Hf O O Hf O O O O O O O Hf Hf Mg O O Mg O Mg Mg Mg O O O Mg O Mg Mg O", "tags": "1010110000001111001011010011000100110011101000010101110010110100101101102112222212121122122122212121111111122221112221122112111222121212212112111111111111111111", "positions_angstrom": [[6.504, 1.418, 14.296], [6.463, 9.793, 5.216], [9.407, 7.443, 10.086], [7.145, 3.904, 5.596], [6.096, 3.879, 13.449], [9.324, 0.803, 8.974], [5.062, 9.721, 6.054], [4.737, 3.018, 6.14], [2.286, 0.317, 6.133], [1.471, 7.931, 7.402], [6.609, 5.971, 8.489], [3.157, 4.156, 7.87], [2.306, 5.096, 11.99], [6.76, 0.012, 13.613], [1.208, 8.139, 8.986], [3.793, 4.72, 12.471], [5.326, 6.929, 8.114], [5.747, 4.28, 6.331], [1.179, 4.01, 12.586], [3.699, 2.698, 7.329], [0.095, 8.587, 10.114], [5.002, 2.816, 11.152], [3.79, 0.089, 5.497], [4.727, 3.386, 12.678], [8.681, 3.822, 6.164], [6.807, 9.943, 8.483], [9.878, 9.998, 9.703], [4.13, 0.425, 10.556], [4.597, 8.189, 5.944], [6.177, 4.528, 7.882], [0.676, 4.201, 8.508], [4.074, 1.99, 10.098], [8.748, 3.639, 7.784], [8.982, 10.395, 5.276], [10.368, 9.79, 15.256], [7.023, 6.07, 10.052], [1.889, 9.407, 6.845], [8.011, 6.479, 7.768], [9.754, 2.202, 9.702], [7.681, 0.738, 8.949], [2.153, 4.086, 9.185], [4.516, 2.015, 8.548], [3.672, 2.33, 13.372], [9.978, 0.842, 7.493], [9.97, 1.032, 5.877], [5.452, 10.163, 7.593], [8.366, 7.775, 5.454], [2.568, 2.697, 10.029], [2.732, 6.909, 7.15], [3.257, 8.256, 14.173], [0.962, 0.732, 5.269], [1.8, 6.415, 12.754], [4.434, 8.779, 11.987], [4.785, 8.245, 13.605], [9.45, 2.54, 5.517], [2.49, 1.681, 7.007], [0.808, 8.775, 11.497], [7.912, 9.303, 5.794], [5.269, 9.87, 11.06], [6.166, 9.267, 9.836], [9.066, 6.73, 6.508], [8.57, 6.176, 10.643], [4.341, 6.862, 6.805], [4.889, 5.607, 5.9], [9.724, 0.371, 14.244], [9.337, 5.275, 5.826], [9.72, 3.701, 9.065], [8.563, 6.177, 12.248], [0.046, 7.358, 6.838], [2.264, 5.218, 10.356], [9.274, 4.761, 10.189], [7.828, 9.237, 7.428], [9.604, 9.375, 21.244], [4.36, 5.883, 19.106], [3.917, 9.457, 18.909], [0.216, 0.625, 20.965], [6.935, 7.625, 22.335], [5.784, 2.375, 22.775], [4.344, 2.373, 21.255], [2.976, 9.367, 22.717], [5.041, 7.758, 17.111], [0.532, 5.876, 22.78], [1.467, 8.339, 17.867], [5.784, 5.878, 22.775], [7.164, 6.202, 15.532], [9.269, 0.69, 17.262], [6.936, 4.126, 22.34], [2.974, 5.87, 22.728], [4.087, 0.793, 17.069], [0.217, 4.124, 20.968], [9.601, 2.376, 21.247], [3.193, 7.367, 18.262], [2.939, 0.624, 20.77], [5.464, 4.123, 20.959], [2.975, 2.366, 22.734], [6.327, 0.06, 12.054], [9.602, 5.876, 21.243], [4.079, 2.438, 19.137], [0.532, 2.373, 22.784], [8.767, 4.575, 14.311], [9.596, 2.615, 19.078], [9.692, 4.181, 17.112], [7.138, 3.563, 16.604], [10.371, 9.435, 17.212], [1.686, 2.336, 13.608], [6.927, 2.384, 18.947], [9.142, 5.851, 16.032], [5.466, 7.622, 20.949], [4.347, 5.871, 21.254], [2.942, 7.611, 20.769], [8.223, 2.379, 22.712], [0.112, 2.21, 16.967], [9.459, 9.371, 19.118], [7.038, 5.805, 18.221], [1.684, 7.621, 22.354], [1.682, 4.12, 22.36], [8.192, 4.125, 20.756], [1.218, 0.514, 17.562], [5.642, 5.826, 16.783], [8.192, 0.629, 20.755], [6.933, 0.626, 22.338], [9.499, 5.699, 19.226], [2.872, 0.85, 18.595], [8.223, 9.376, 22.705], [8.021, 4.001, 18.594], [1.748, 5.755, 18.761], [7.88, 0.562, 18.662], [2.939, 4.113, 20.776], [0.533, 9.373, 22.782], [4.349, 9.372, 21.246], [9.354, 7.539, 17.238], [1.684, 0.621, 22.356], [3.224, 6.182, 16.604], [0.22, 7.626, 20.96], [3.25, 4.265, 18.465], [5.784, 9.375, 22.768], [8.224, 5.879, 22.707], [1.665, 2.959, 18.209], [8.194, 7.623, 20.753], [5.768, 9.388, 14.332], [6.791, 9.319, 18.708], [5.462, 0.625, 20.953], [7.597, 2.996, 14.8], [5.364, 9.719, 17.346], [0.394, 4.299, 18.953], [0.226, 6.32, 14.997], [1.336, 2.648, 15.445], [5.56, 2.321, 17.41], [4.639, 4.047, 17.048], [2.189, 6.726, 14.951], [2.341, 8.301, 12.377], [10.233, 5.532, 13.22], [9.268, 1.806, 14.989], [6.651, 0.677, 17.017], [8.364, 10.204, 13.631], [7.03, 5.778, 13.497], [5.459, 6.843, 13.544], [0.276, 7.108, 18.805], [7.897, 7.629, 18.781], [0.418, 0.867, 13.24]]}, "structure_after_r2SCAN": {"cell_angstrom": [10.5, 10.5, 28.0], "elements": "O O O O O Si Si O Si Si Si O Si Si O O O Si O Si Si O O Si Si Si O O O O O Si O O O O O O O O Si O O O Si O O O O O O O O Si O O O Si Si O Si Si Si O Si O Si O O O O O Hf O O O Hf O Hf O O O O O O O Hf O O O Hf Hf O O O O Hf O O O O O O Hf Hf O Hf O Hf O O Hf O O Hf Hf O O Hf O Hf O Hf O Hf O Hf O O Hf O Hf O O Hf O O O O O O O Hf Hf Mg O O Mg O Mg Mg Mg O O O Mg O Mg Mg O", "tags": "1010110000001111001011010011000100110011101000010101110010110100101101102112222212121122122122212121111111122221112221122112111222121212212112111111111111111111", "positions_angstrom": [[6.558, 1.413, 14.154], [6.463, 9.793, 5.216], [9.384, 7.477, 9.968], [7.145, 3.904, 5.596], [6.178, 3.882, 13.296], [9.328, 0.813, 8.978], [5.062, 9.721, 6.054], [4.737, 3.018, 6.14], [2.286, 0.317, 6.133], [1.471, 7.931, 7.402], [6.609, 5.971, 8.489], [3.157, 4.156, 7.87], [2.4, 5.129, 11.909], [6.809, -0.013, 13.526], [1.222, 8.158, 8.983], [3.881, 4.72, 12.366], [5.326, 6.929, 8.114], [5.747, 4.28, 6.331], [1.252, 4.043, 12.449], [3.699, 2.698, 7.329], [0.088, 8.591, 10.09], [5.092, 2.822, 11.04], [3.79, 0.089, 5.497], [4.804, 3.382, 12.559], [8.681, 3.822, 6.164], [6.807, 9.943, 8.483], [9.909, 10.026, 9.71], [4.099, 0.43, 10.549], [4.597, 8.189, 5.944], [6.177, 4.528, 7.882], [0.676, 4.201, 8.508], [4.079, 1.993, 10.084], [8.748, 3.639, 7.784], [8.982, 10.395, 5.276], [10.52, 9.737, 14.936], [7.022, 6.075, 10.048], [1.889, 9.407, 6.845], [8.011, 6.479, 7.768], [9.742, 2.217, 9.707], [7.683, 0.733, 8.956], [2.16, 4.098, 9.172], [4.516, 2.015, 8.548], [3.744, 2.305, 13.201], [9.978, 0.842, 7.493], [9.97, 1.032, 5.877], [5.452, 10.163, 7.593], [8.366, 7.775, 5.454], [2.578, 2.72, 10.046], [2.732, 6.909, 7.15], [3.295, 8.259, 14.184], [0.962, 0.732, 5.269], [1.923, 6.434, 12.7], [4.403, 8.795, 11.974], [4.797, 8.239, 13.564], [9.45, 2.54, 5.517], [2.49, 1.681, 7.007], [0.754, 8.701, 11.504], [7.912, 9.303, 5.794], [5.238, 9.86, 11.022], [6.139, 9.245, 9.808], [9.066, 6.73, 6.508], [8.584, 6.22, 10.58], [4.341, 6.862, 6.805], [4.889, 5.607, 5.9], [9.82, 0.323, 13.967], [9.337, 5.275, 5.826], [9.72, 3.709, 9.062], [8.614, 6.282, 12.176], [0.046, 7.358, 6.838], [2.319, 5.273, 10.283], [9.284, 4.789, 10.171], [7.828, 9.237, 7.428], [9.728, 9.285, 20.912], [4.515, 5.775, 18.786], [4.031, 9.375, 18.602], [0.34, 0.535, 20.633], [7.059, 7.535, 22.003], [5.908, 2.285, 22.442], [4.468, 2.283, 20.923], [3.1, 9.277, 22.385], [5.031, 7.652, 16.796], [0.655, 5.786, 22.448], [1.598, 8.217, 17.498], [5.908, 5.788, 22.442], [7.254, 6.148, 15.319], [9.349, 0.57, 16.939], [7.06, 4.036, 22.008], [3.098, 5.78, 22.396], [4.164, 0.687, 16.733], [0.341, 4.034, 20.636], [9.725, 2.286, 20.915], [3.304, 7.309, 18.067], [3.062, 0.534, 20.438], [5.588, 4.033, 20.627], [3.099, 2.276, 22.401], [6.324, 0.021, 11.991], [9.726, 5.786, 20.911], [4.212, 2.371, 18.788], [0.656, 2.283, 22.452], [8.888, 4.549, 14.076], [9.735, 2.511, 18.759], [9.847, 4.08, 16.833], [7.329, 3.473, 16.343], [10.494, 9.343, 16.889], [1.752, 2.307, 13.355], [7.059, 2.26, 18.647], [9.223, 5.754, 15.827], [5.589, 7.532, 20.617], [4.471, 5.781, 20.922], [3.065, 7.521, 20.437], [8.347, 2.289, 22.38], [0.198, 2.104, 16.701], [9.593, 9.275, 18.803], [7.164, 5.696, 17.937], [1.808, 7.531, 22.022], [1.806, 4.03, 22.028], [8.316, 4.035, 20.424], [1.303, 0.426, 17.306], [5.714, 5.744, 16.543], [8.315, 0.539, 20.423], [7.056, 0.536, 22.006], [9.622, 5.614, 18.891], [2.989, 0.805, 18.278], [8.347, 9.286, 22.373], [8.139, 3.883, 18.299], [1.863, 5.703, 18.527], [7.965, 0.418, 18.34], [3.063, 4.023, 20.444], [0.657, 9.283, 22.45], [4.472, 9.282, 20.914], [9.438, 7.488, 16.943], [1.808, 0.531, 22.024], [3.318, 5.929, 16.444], [0.344, 7.536, 20.628], [3.35, 4.222, 18.057], [5.908, 9.285, 22.436], [8.348, 5.789, 22.375], [1.797, 2.876, 17.893], [8.318, 7.533, 20.421], [5.812, 9.375, 14.305], [6.875, 9.175, 18.334], [5.586, 0.535, 20.621], [7.727, 2.971, 14.534], [5.436, 9.619, 16.958], [0.528, 4.223, 18.641], [0.333, 6.247, 14.857], [1.438, 2.566, 15.185], [5.674, 2.211, 17.118], [4.812, 3.928, 16.704], [2.283, 6.626, 14.869], [2.315, 8.35, 12.408], [10.319, 5.569, 13.057], [9.379, 1.754, 14.715], [6.736, 0.575, 16.72], [8.407, 10.154, 13.464], [7.068, 5.794, 13.341], [5.473, 6.841, 13.462], [0.377, 7.043, 18.492], [7.989, 7.522, 18.466], [0.482, 0.841, 12.932]]}, "notes_on_the_results": {"known_limit": "The melt's height was fixed by an assumed volume for each oxide, mostly near its crystal's, so the added thickness largely repeats that input, and says little about which volumes suit a glass. Also, the blank's own HfO₂ opens about two Si–O–Si bridges a cell, and leaves about four more oxygens on one Si, so a gain in bridges against the blank needn't mean that a layer makes any. "}, "run_times": ["melt and quench of 2 cells with the learned potential PET-MAD, 64 runs (160 atoms): 1,959 to 4,689 s each on 4 vCPUs (AMD EPYC, Intel Xeon).", "r²SCAN relaxation, 128 runs (160 atoms): 95 to 532 s each on 16 vCPUs (AMD EPYC, Intel Xeon).", "HSE06 single point, 4 runs (160 atoms): 400 to 609 s each on 16 vCPUs (AMD EPYC, Intel Xeon)."]}